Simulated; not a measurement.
{"formula": "Ba5Pd3", "space_group": "C2/m", "property": "orbital make-up of the electronic states", "method": {"name": "r²SCAN, with Löwdin's projections of the states", "program": "our DFT code", "known_error": "In our tests on 61 crystals, our DFT code and VASP agreed within 0.05 eV on a centre and 1 point on a share nine times in ten, but another choice of orbitals often changes a share by 10 to 60% of itself, and typically moves a centre by 0.1 eV, or by 0.3 for an early metal's d and 0.7 for a metal's p."}, "notes": ["Our DFT code projects the states on free atoms' orbitals, made orthogonal by Löwdin's method, and our own script averages over energy, so counts and shares are approximate.", "A shell's centre is the mean energy of the middle 80% of its filled states, over all its element's atoms, and its marks are the means around their 10% and 90% points. Its count includes its share of the bonds, so a formally empty shell has one too.", "Energies are from the Fermi level, and states are counted down to −12 eV, or −17 for Ba 5p. A shell may have gaps between its marks, so its centre is a mean and needn't be a level. Weight in a distant band can pull a mark far out, and the centre too.", "Densities of states are of both spins, and are converged to about 5%, except beside narrow peaks and in dips. Those at the Fermi level are averaged over about 0.1 eV, so beside a steep edge they take in its tail.", "The rest of the states lies in shells that aren't named, such as most elements' outer s, or in no orbital, as between the atoms. Most metals' empty p shells aren't projected on, so their neighbours' counts and shares take in part of that weight.", "The empty d shell of Ba is projected on for the shares, and not for the counts.", "The d shell of Ba is wide enough to take in part of the neighbours' states, so its weight at the Fermi level can be too high.", "These states are calculated without spin–orbit coupling, which would split Ba 5p."], "structure": {"cell": {"a": 7.629, "b": 18.372, "c": 8.61, "beta": 102.37}, "sites": [["Ba", "4i", 0.2428, 0, 0.464], ["Ba", "8j", 0.1941, 0.3042, 0.7031], ["Ba", "8j", 0.2366, 0.109, 0.8785], ["Pd", "4g", 0, 0.2493, 0], ["Pd", "4h", 0, 0.1516, 0.5], ["Pd", "4i", 0.4593, 0, 0.1912]], "relaxed_in": "r²SCAN", "starting_structure": "a calculated one from the Alexandria database"}, "values": {"filled_shells": {"Ba 5p": {"electrons_per_atom": 6.0, "centre_eV": -14.26, "lower_mark_eV": -14.6, "upper_mark_eV": -13.9}, "Pd 4d": {"electrons_per_atom": 9.7, "centre_eV": -2.66, "lower_mark_eV": -2.9, "upper_mark_eV": -2.4}}, "states_at_the_fermi_level_per_eV_per_atom": 0.62, "mean_states_per_eV_per_atom_in_ranges_from_the_fermi_level": {"−1.5 to 0 eV": 0.43, "−0.3 to 0 eV": 0.53, "0 to 0.3 eV": 0.58, "0 to 1.5 eV": 1.06}, "shares_at_the_fermi_level_percent": {"Ba 5d": 69, "Pd 4d": 5, "the rest": 26}, "states_at_the_fermi_level_per_eV_per_atom_of_its_element": {"Ba 5d": 0.69, "Pd 4d": 0.086}}, "ground_state": {"method": "r²SCAN", "program": "our DFT code", "energy_above_hull_meV_per_atom": 48, "magnetic_order": "none"}, "notes_on_the_results": {"notes": ["Within 1.5 eV of the Fermi level the density of states, per eV and atom and averaged over about 0.1 eV, is highest (1.55) at the upper end of that range. Unaveraged, it is under 0.002, as in a gap or a very light band, from about −1.02 to −0.82 eV."]}, "run_times": {"this_property": ["Our DFT code, r²SCAN single point with density of states, 2 runs (16 atoms, 5×5×5 k-mesh, 800-point k-mesh for the density of states): 2.0 min each on 16 vCPUs (AMD EPYC).", "Of these, the runs added for the analysis of the shells (methods run: r²SCAN) used 32 vCPU-minutes.", "Of these, the runs added for the analysis of the Fermi level (methods run: r²SCAN) used 32 vCPU-minutes.", "A calculation may also rest on runs that weren't added for it."]}}